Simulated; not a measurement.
{"formula": "KErP4O12", "space_group": "P2_1", "property": "orbital make-up of the electronic states", "method": {"name": "r²SCAN, with Löwdin's projections of the states", "program": "our DFT code", "known_error": "In our tests on 61 crystals, our DFT code and VASP agreed within 0.05 eV on a centre and 1 point on a share nine times in ten, but another choice of orbitals often changes a share by 10 to 60% of itself, and typically moves a centre by 0.1 eV, or by 0.3 for an early metal's d and 0.7 for a metal's p."}, "notes": ["Our DFT code projects the states on free atoms' orbitals, made orthogonal by Löwdin's method, and our own script averages over energy, so counts and shares are approximate.", "A shell's centre is the mean energy of the middle 80% of its filled states, over all its element's atoms, and its marks are the means around their 10% and 90% points. Its count includes its share of the bonds, so a formally empty shell has one too.", "Energies are from the valence-band top, and states are counted down to −12 eV, or −17 for K 3p. A shell may have gaps between its marks, so its centre is a mean and needn't be a level. Weight in a distant band can pull a mark far out, and the centre too.", "The shares of the highest filled and the lowest empty state are means over any states that are degenerate with them. Those within 0.3 eV can differ, since a flatter band nearby can outweigh that state.", "The d shell of Er is wide enough to take in part of the neighbours' states, so its weight in the filled states can be too high.", "The remaining notes are on the crystal's structure and ground state.", "Er is calculated as trivalent, with its 4f electrons held in the core, so their moment and levels are left out. Its PAW file is pslibrary's, regenerated with an added f projector that was set by agreement with VASP.", "The gap in r²SCAN is usually too narrow, but the 4f levels that are left out, above all Pr's and Tb's, can really lie inside a wide gap, and make the real one narrower still."], "caution": "Some of these results are doubtful; see the notes after them.", "structure": {"cell": {"a": 7.218, "b": 8.259, "c": 7.816, "beta": 91.58}, "sites": [["K", "2a", 0.2336, -0.0115, 0.2805], ["Er", "2a", 0.2623, 0.3031, 0.7569], ["P", "2a", 0.0627, 0.9281, 0.9062], ["P", "2a", 0.1135, 0.5551, 0.4019], ["P", "2a", 0.4024, 0.7189, 0.9047], ["P", "2a", 0.5036, 0.9549, 0.6197], ["O", "2a", 0.0216, 0.7103, 0.3542], ["O", "2a", 0.0341, 0.413, 0.28], ["O", "2a", 0.0776, 0.4008, 0.9606], ["O", "2a", 0.111, 0.4989, 0.5822], ["O", "2a", 0.1786, 0.0759, 0.9281], ["O", "2a", 0.1895, 0.7703, 0.8967], ["O", "2a", 0.3343, 0.0579, 0.6159], ["O", "2a", 0.3219, 0.5684, 0.3412], ["O", "2a", 0.4124, 0.5552, 0.8274], ["O", "2a", 0.4795, 0.7475, 0.0808], ["O", "2a", 0.4634, 0.3545, 0.5351], ["O", "2a", 0.4897, 0.344, 0.2139]], "relaxed_in": "r²SCAN", "starting_structure": "a measured one from the Crystallography Open Database"}, "values": {"filled_shells": {"K 3p": {"electrons_per_atom": 6.0, "centre_eV": -10.79, "lower_mark_eV": -10.9, "upper_mark_eV": -10.7}, "Er 5d": {"electrons_per_atom": 1.1, "centre_eV": -3.81, "lower_mark_eV": -6.0, "upper_mark_eV": -1.2}, "P 3p": {"electrons_per_atom": 1.1, "centre_eV": -5.78, "lower_mark_eV": -10.3, "upper_mark_eV": -1.9}, "O 2p": {"electrons_per_atom": 5.0, "centre_eV": -2.93, "lower_mark_eV": -7.2, "upper_mark_eV": -0.6}}, "shares_within_0.3_eV_of_the_valence_band_top_percent": {"O 2p": 97, "P 3p": 1, "the rest": 2}, "shares_within_0.3_eV_of_the_conduction_band_bottom_percent": {"O 2p": 4, "Er 5d": 3, "P 3p": 1, "the rest": 92}, "shares_of_the_highest_filled_state_percent": {"O 2p": 98, "P 3p": 1, "the rest": 1}, "shares_of_the_lowest_empty_state_percent": {"O 2p": 3, "Er 5d": 2, "P 3p": 1, "the rest": 95}}, "ground_state": {"method": "r²SCAN", "program": "our DFT code", "energy_above_hull_meV_per_atom": 5, "magnetic_order_without_4f_moments": "none"}, "notes_on_the_results": {"notes": ["What a shell has below the lowest energy that is counted, as in the 2s bands of N, O and F, is left out, so its count can be short. That limit may run through a band here, so the marks and centres of P 3p may depend on it.", "The highest energy at which K 3p holds most of the states is −10.61 eV, with no empty range between that and the next filled states.", "The rest of the states lies in shells that aren't named, such as most elements' outer s, or in no orbital, as between the atoms. At the conduction-band bottom it is so large that the named shells are a poor description. Most metals' empty p shells aren't projected on, so their neighbours' counts and shares take in part of that weight.", "The remaining notes are on the crystal's structure and ground state.", "Its volume ends 5% smaller than in the measured structure from which it began, which is beyond the usual error.", "The crystal lies 5 meV per atom above another structure of this formula, a measured one (COD 1529787) in space group P2_1/c."]}, "run_times": {"this_property": ["Our DFT code, r²SCAN single point with density of states (36 atoms, 48 k-points, 392-point k-mesh for the density of states): 2.4 min on 16 vCPUs (AMD EPYC)."]}}